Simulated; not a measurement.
{"material": "P4/nmm Ta₂Se(001) on Pm-3n Nb₃Sn(100)", "family": "joints between two conductors", "design": {"substrate": "Nb3Sn", "film": "Ta2Se", "fit": 1}, "method": "One abrupt interface between two stoichiometric slabs in vacuum, at 0 K, with the film strained to the substrate. Indices are on the axes of each space group's standard setting. Each crystal was relaxed beforehand in r²SCAN+rVV10 in VASP. The learned potential PET-MAD ranked its faces and endings, and with D3 chose the arrangement, and but for magnetic metals and some other magnets set the film's thinning and inner displacements and each slab's far face, which DFT holds as they are. r²SCAN+rVV10 in our DFT code (PAW, 480 eV, dipole correction) relaxed up to 6 Å on each side of the interface, and the same atoms of each slab alone, for up to three pairs of endings. The values are those of the pair with the highest work of separation less the cost of its two cuts, which is the potential's less what the bare slabs gain in DFT.", "check_against_measurements": {"summary": "The works were compared with published values for 30 pairs. The 6 pairs of solid elements, whose values rest on estimated surface energies, were 0.27 J/m² off (root mean square), but the 24 of a metal on a carbide, nitride or boride, mostly measured as liquid drops and then raised by 28% (the median by which the solid metals' calculated surface energies exceed their liquids' measured surface tensions), were 1.3 J/m² too high on average, and their differences hardly beat predicting none (1.15 against 1.26 J/m²). The work functions of 41 faces, nearly all of elements, were 0.31 eV off, and 0.11 eV too low on average. Works between other compounds, and the distance, are unchecked. About a fifth of the library was added after this comparison: most of its magnets, ordered alloys and semimetals, every crystal of over 24 atoms, and those with Pr, Nd or a noble gas.", "properties": {"work of separation": {"bar": "missed, with an error in a change of 1.18 J/m², against a bar of 0.45 and 1.44 for predicting no change", "least_change_taken_as_resolved": "1.45 J/m²"}, "contact potential": {"bar": "missed, with an error in a change of 0.41 eV, against a bar of 0.30 and 0.82 for predicting no change", "least_change_taken_as_resolved": "0.45 eV"}}}, "warnings": ["Nothing tests how far the two crystals would react in time, or whether this interface could be grown. Other faces, endings or oxygen contents can give very different values."], "substrate": {"formula": "Nb3Sn", "space_group": "Pm-3n", "lattice_lengths_A": [5.291, 5.291, 5.291], "face": "(100)", "cells_in_the_ending": 1, "outer_planes_before_relaxing": "Nb, Nb₂Sn at 1.3 Å, Nb at 2.6 Å", "on_the_relaxed_bare_face": "each element's outermost atom lies at a depth of 0.0 Å for Nb and 1.1 Å for Sn", "bare_work_function_eV": 3.67}, "film": {"formula": "Ta2Se", "space_group": "P4/nmm", "lattice_lengths_A": [3.366, 3.366, 9.98], "face": "(001)", "cells_in_the_ending": 1, "outer_planes_before_relaxing": "Se, Ta at 1.2 Å, Ta at 2.8 Å", "on_the_relaxed_bare_face": "each element's outermost atom lies at a depth of 0.0 Å for Se and 1.2 Å for Ta", "note": "The lattice lengths are the unstrained crystal's, and the bare levels the strained film's.", "bare_work_function_eV": 3.74}, "fit": "5 cells of Ta₂Se(001) on 2 of Nb₃Sn(100), with [2-10] along [011], in 56.0 Å² and 100 atoms; the film is strained by −0.6% and −0.6% in the plane and +0.7% along its normal", "values": {"work_of_separation_J_per_m2": 1.37, "shortest_distance_across_A": 2.53, "contact_potential_eV": 0.06}, "standard_errors": {}, "definitions": {"work_of_separation_J_per_m2": "The energy to part the interface into two relaxed slabs, with the film still strained.", "shortest_distance_across_A": "The shortest distance between an atom of the substrate and one of the film.", "contact_potential_eV": "The film's work function less the substrate's, on the bare faces that join."}, "search": ["the learned potential PET-MAD, with D3's dispersion, relaxed 32 placings of 2 pairs of endings, and has a work of separation of 1.79 J/m² for this one", "Nb₃Sn ends, before relaxing and in one cell of its face, in Nb, Nb₂Sn at 1.3 Å, Nb at 2.6 Å", "Ta₂Se ends, before relaxing and in one cell of its face, in Se, Ta at 1.2 Å, Ta at 2.8 Å"], "other_endings": ["in the same DFT with Nb₃Sn ending in Nb₂Sn, Nb at 1.3 Å, Nb₂Sn at 2.6 Å, which ranks 0.36 J/m² behind: contact potential −0.52 eV and work of separation 1.06 J/m², with a bare work function of 4.26 eV for Nb₃Sn and Se–Nb nearest across (its joined cell's furthest atom, of Sn, moved 0.22 Å)"], "bonding": "shortest distance across 2.53 Å (Se–Nb, the film's atom first); contacts within 1.17 times their covalent radii and 0.7 Å of both atoms' shortest: Se–Nb 12.5 per nm² at 2.53–3.11 Å, Ta–Nb 1.8 per nm² at 3.24 Å", "structure": {"cell_A": [[5.291, 5.291, 0.0], [-5.291, 5.291, 0.0], [0.0, 0.0, 44.8]], "symbols": "Nb Nb Sn Nb Nb Nb Sn Nb Nb Nb Sn Nb Nb Nb Sn Nb Nb Nb Sn Nb Nb Nb Sn Nb Nb Nb Sn Nb Nb Nb Sn Nb Nb Nb Sn Nb Nb Nb Sn Nb Se Ta Ta Ta Ta Se Se Ta Ta Ta Ta Se Se Ta Ta Ta Ta Se Se Ta Ta Ta Ta Se Se Ta Ta Ta Ta Se Se Ta Ta Ta Ta Se Se Ta Ta Ta Ta Se Se Ta Ta Ta Ta Se Se Ta Ta Ta Ta Se Se Ta Ta Ta Ta Se", "substrate_atoms": 40, "positions_from_the_learned_potential_A": [[-4.05, 5.28, 7.26], [-1.25, 5.28, 7.27], [-2.65, 7.93, 6.96], [-0.0, 2.64, 8.29], [-2.65, 6.61, 9.66], [2.64, 3.97, 9.65], [0.0, 10.58, 9.8], [-0.0, 2.64, 11.01], [-3.97, 5.29, 12.34], [-1.32, 5.29, 12.34], [2.65, 2.65, 12.34], [-0.0, 2.65, 13.66], [-2.64, 6.61, 15.0], [2.65, 3.97, 15.0], [-0.0, 0.01, 14.97], [0.0, 2.64, 16.3], [-4.04, 5.29, 17.61], [-1.25, 5.31, 17.61], [-2.63, 7.94, 17.61], [0.0, 2.71, 18.86], [1.24, 5.28, 7.26], [4.04, 5.28, 7.27], [2.64, 7.93, 6.96], [-0.0, 7.93, 8.29], [2.64, 6.61, 9.66], [-2.65, 3.97, 9.65], [0.0, 5.29, 9.8], [-0.0, 7.93, 11.01], [1.32, 5.29, 12.34], [3.97, 5.29, 12.34], [2.65, 7.94, 12.34], [-0.0, 7.94, 13.66], [2.64, 6.62, 15.0], [-2.65, 3.98, 15.0], [0.0, 5.29, 14.97], [0.0, 7.94, 16.26], [1.28, 5.27, 17.65], [4.02, 5.33, 17.67], [-2.66, 2.66, 17.6], [0.01, 7.95, 18.82], [1.58, 7.44, 37.84], [-0.54, 6.37, 36.62], [1.58, 7.44, 35.01], [-0.54, 6.38, 33.49], [1.58, 7.44, 31.85], [-0.54, 6.38, 30.63], [1.58, 7.44, 27.83], [-0.54, 6.38, 26.61], [1.58, 7.44, 24.97], [-0.53, 6.39, 23.45], [1.53, 7.39, 21.75], [-0.61, 6.23, 20.56], [-0.54, 1.09, 37.84], [2.64, 5.32, 36.62], [-0.53, 1.09, 35.01], [2.64, 5.32, 33.49], [-0.54, 1.09, 31.85], [2.64, 5.32, 30.63], [-0.53, 1.09, 27.83], [2.64, 5.32, 26.61], [-0.54, 1.09, 24.97], [2.64, 5.32, 23.42], [-0.59, 1.07, 21.78], [2.63, 5.32, 20.37], [0.52, 4.26, 37.84], [-1.6, 3.2, 36.62], [0.52, 4.26, 35.01], [-1.59, 3.2, 33.49], [0.52, 4.26, 31.85], [-1.59, 3.2, 30.63], [0.52, 4.26, 27.83], [-1.59, 3.2, 26.61], [0.52, 4.26, 24.97], [-1.59, 3.19, 23.48], [0.57, 4.27, 21.79], [-1.67, 3.22, 20.71], [-1.59, 8.5, 37.84], [1.58, 2.14, 36.62], [-1.59, 8.49, 35.01], [1.58, 2.14, 33.49], [-1.59, 8.49, 31.85], [1.58, 2.14, 30.63], [-1.59, 8.49, 27.83], [1.58, 2.14, 26.61], [-1.59, 8.49, 24.97], [1.57, 2.15, 23.47], [-1.54, 8.54, 21.74], [1.66, 2.12, 20.71], [-2.65, 5.32, 37.84], [0.52, 9.55, 36.62], [-2.65, 5.32, 35.01], [0.52, 9.55, 33.49], [-2.65, 5.32, 31.85], [0.52, 9.55, 30.63], [-2.65, 5.32, 27.83], [0.52, 9.55, 26.61], [-2.65, 5.32, 24.97], [0.52, 9.54, 23.45], [-2.66, 5.32, 21.89], [0.59, 9.7, 20.55]], "relaxed_positions_A": [[-4.05, 5.28, 7.26], [-1.25, 5.28, 7.27], [-2.65, 7.93, 6.96], [-0.0, 2.64, 8.29], [-2.65, 6.61, 9.66], [2.64, 3.97, 9.65], [0.0, 10.58, 9.8], [-0.0, 2.64, 11.01], [-3.97, 5.29, 12.34], [-1.32, 5.29, 12.34], [2.65, 2.65, 12.34], [0.0, 2.66, 13.64], [-2.66, 6.6, 14.98], [2.64, 4.01, 14.96], [-0.03, 0.01, 14.96], [0.02, 2.61, 16.32], [-3.99, 5.29, 17.5], [-1.22, 5.41, 17.63], [-2.62, 7.99, 17.62], [0.02, 2.95, 18.92], [1.24, 5.28, 7.26], [4.04, 5.28, 7.27], [2.64, 7.93, 6.96], [-0.0, 7.93, 8.29], [2.64, 6.61, 9.66], [-2.65, 3.97, 9.65], [0.0, 5.29, 9.8], [-0.0, 7.93, 11.01], [1.32, 5.29, 12.34], [3.97, 5.29, 12.34], [2.65, 7.94, 12.34], [0.0, 7.95, 13.65], [2.64, 6.6, 14.98], [-2.66, 4.03, 14.96], [-0.01, 5.29, 14.97], [0.03, 7.96, 16.27], [1.35, 5.31, 17.55], [4.07, 5.37, 17.74], [-2.61, 2.7, 17.61], [0.04, 7.92, 18.84], [1.56, 7.41, 37.93], [-0.56, 6.35, 36.71], [1.56, 7.41, 35.1], [-0.56, 6.35, 33.57], [1.56, 7.41, 31.94], [-0.56, 6.35, 30.71], [1.56, 7.41, 27.92], [-0.56, 6.35, 26.69], [1.56, 7.41, 25.05], [-0.56, 6.37, 23.51], [1.49, 7.33, 21.8], [-0.63, 6.19, 20.55], [-0.56, 1.06, 37.93], [2.61, 5.29, 36.71], [-0.56, 1.06, 35.1], [2.61, 5.29, 33.57], [-0.56, 1.06, 31.94], [2.61, 5.29, 30.71], [-0.56, 1.06, 27.92], [2.61, 5.29, 26.69], [-0.56, 1.06, 25.05], [2.62, 5.29, 23.5], [-0.61, 1.06, 21.81], [2.6, 5.31, 20.4], [0.5, 4.24, 37.93], [-1.62, 3.18, 36.71], [0.5, 4.24, 35.1], [-1.62, 3.18, 33.57], [0.5, 4.24, 31.94], [-1.62, 3.18, 30.71], [0.5, 4.24, 27.92], [-1.62, 3.18, 26.69], [0.5, 4.24, 25.05], [-1.61, 3.17, 23.53], [0.57, 4.25, 21.83], [-1.72, 3.17, 20.76], [-1.62, 8.47, 37.93], [1.55, 2.12, 36.71], [-1.62, 8.47, 35.1], [1.56, 2.12, 33.57], [-1.62, 8.47, 31.94], [1.56, 2.12, 30.71], [-1.62, 8.47, 27.92], [1.56, 2.12, 26.69], [-1.62, 8.47, 25.05], [1.55, 2.13, 23.53], [-1.57, 8.53, 21.81], [1.64, 2.12, 20.73], [-2.68, 5.3, 37.93], [0.5, 9.52, 36.71], [-2.68, 5.29, 35.1], [0.5, 9.53, 33.57], [-2.68, 5.29, 31.94], [0.5, 9.53, 30.71], [-2.68, 5.29, 27.92], [0.5, 9.53, 26.69], [-2.68, 5.29, 25.05], [0.49, 9.51, 23.51], [-2.68, 5.3, 21.95], [0.55, 9.65, 20.61]], "largest_force_eV_per_A": 0.062}, "run_times": ["structure search with the learned potential PET-MAD and D3 (100 atoms): 132 s on 16 vCPUs (AMD EPYC).", "r²SCAN+rVV10 relaxation of a slab in our DFT code, 5 runs (40 to 100 atoms): 30 to 423 s each on 16 vCPUs (AMD EPYC, Intel Xeon).", "r²SCAN+rVV10 single point of a slab in our DFT code, 5 runs (40 to 100 atoms): 20 to 312 s each on 16 vCPUs (AMD EPYC, Intel Xeon)."]}